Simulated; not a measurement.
{"formula": "MnWO4", "space_group": "P2/c", "property": "the optical frequencies, with the atoms that move in each", "method": {"name": "lattice dynamics at Γ, starting from the crystal as relaxed in revPBE+D3", "program": "our DFT code", "run_in": "revPBE+D3", "as_run": ["Our DFT code calculated the vibrations at Γ by perturbation theory in revPBE+D3, for the relaxed crystal, in its magnetic order."], "in_general": "The harmonic frequencies at the zone centre of the primitive cell are calculated in the ground state's own method and magnetic order, for a metal or an insulator. They leave out the longitudinal shift, anharmonicity and the rest of the zone, so they can't show that a crystal is stable. Against 15 or more crystals' measurements, r²SCAN's and HSE06's highest frequency was typically 2 or 3% off, more if soft. Our DFT code gives the force constants, or VASP the forces on displaced atoms, from which our own scripts take them. The scripts impose the crystal's symmetry and the acoustic sum rule, and find the modes."}, "notes": ["Our DFT code calculated the vibrations at Γ by perturbation theory in revPBE+D3, for the relaxed crystal, in its magnetic order."], "caution": "Some of these results are doubtful; see the notes after them.", "structure": {"cell": {"a": 4.753, "b": 5.759, "c": 4.996, "beta": 91.07}, "sites": [["Mn", "2e", 0, 0.1787, 0.25], ["W", "2f", 0.5, 0.679, 0.25], ["O", "4g", 0.2447, 0.1242, 0.5999], ["O", "4g", 0.2831, 0.3947, 0.0602]], "relaxed_in": "revPBE+D3", "starting_structure": "a measured one from the Crystallography Open Database"}, "values": {"lowest_optical_vibration_at_Γ_in_cm⁻¹": 91, "highest_vibration_at_Γ_without_the_longitudinal_shift_in_cm⁻¹": 796}, "notes_on_the_results": {"notes": ["Optical vibrations at Γ in cm⁻¹, each with the element that has the largest share of its kinetic energy: 91 (82% W), 124 (58% W), 154 (48% O), 156 (54% Mn), 174 (67% O), 174 (81% Mn), 179 (60% Mn), 193 (68% Mn), 211 (64% Mn), 235 (84% O), 260 (75% O), 264 (97% O), 279 (37% Mn), 283 (55% O), 300 (82% O), 304 (97% O), 327 (87% O), 329 (98% O), 360 (91% O), 390 (97% O), 412 (99% O), 436 (97% O), 459 (97% O), 483 (99% O), 518 (99% O), 521 (89% O), 627 (97% O), 629 (95% O), 657 (97% O), 715 (90% O), 735 (92% O), 789 (99% O), 796 (96% O). In a polar crystal these are the transverse frequencies.", "Each element's frequency in cm⁻¹, if one of its atoms moved in every primitive cell, all in step, with the other atoms held, as a root mean square over sites and directions: Mn 197, W 239 and O 482. The root mean square of all the frequencies at Γ, with the three acoustic ones as zero, is 413 cm⁻¹."], "on_the_method": {"caveats": ["D3's coefficients change steeply with this crystal's size, which may have given it a false cell, energy, modulus or magnetic order."]}}, "run_times": {"this_calculation": ["Our DFT code, revPBE+D3 DFPT Γ-point phonons with their ground state (24 atoms, 90 k-points, spin-polarised): 16 min on 16 vCPUs (AMD EPYC)."]}}